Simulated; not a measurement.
{"formula": "Y2Ni2Ge", "space_group": "C2/c", "property": "relaxed structure and formation energy", "method": {"name": "r²SCAN", "program": "dft", "known_error": "On alloys and other crystals with few anions or none in our tests, it missed measured formation enthalpies by 0.05 eV per atom and volumes by 1.5% on average. Its competing phases and elements may have used any of our builds. Put on one zero, their energies agreed within 0.13 meV per atom in nine of ten, but about one magnetic run in fifty ended in another state."}, "notes": ["A learned potential took the relaxation's first steps, and DFT finished it. No distortion of lower symmetry was looked for, except any that an order of spins or orbitals brings, so the crystal may be unstable against one.", "The hull is built from a list of measured and predicted phases of these elements, in the same method. Most of those were relaxed by a learned potential and then loosely by DFT, which in a few left the potential's cell as it was.", "In our tests the cohesive energies of 22 transition metals missed by 0.4 eV per atom on average, and a compound carries its elements' errors in proportion.", "The states at the Fermi level are averaged over about 0.1 eV.", "The formation energy is relative to hcp Y (ferromagnetic in r²SCAN, unlike the real metal; the moments lower that metal by about 40 meV per Y atom), ferromagnetic fcc Ni and diamond Ge."], "structure": {"cell": {"a": 9.166, "b": 5.336, "c": 7.631, "beta": 103.68}, "sites": [["Y", "8f", 0.15, 0.1411, 0.1509], ["Ni", "8f", 0.1338, 0.3661, 0.4984], ["Ge", "4e", 0, 0.6464, 0.25]], "relaxed_in": "r²SCAN", "before_relaxation": {"source": "a calculated one from the Alexandria database", "space_group": "C2/c", "cell": {"a": 9.262, "b": 5.383, "c": 7.65, "beta": 103.92}, "sites": [["Y", "8f", 0.1504, 0.1397, 0.1513], ["Ni", "8f", 0.1335, 0.3662, 0.498], ["Ge", "4e", 0, 0.6503, 0.25]]}}, "values": {"formation_energy_eV_per_atom": -0.616, "energy_above_hull_meV_per_atom": 56, "cohesive_energy_eV_per_atom": 4.9, "band_gap_eV": 0.0, "states_at_fermi_level_per_eV_per_atom": 0.58, "unenhanced_sommerfeld_coefficient_mJ_per_K2_per_mol_of_atoms": 1.36, "density_g_per_cm3": 6.74, "volume_Å3_per_atom": 18.13, "magnetic_order": "none", "dimensions_of_bonding": 3, "is_polar": false, "nearest_neighbours_Å": {"Ni–Ni": 2.46, "Ni–Ge": 2.5, "Y–Ni": 2.85}, "neighbours": {"Y": "6 Ni at 2.85 to 2.95 Å, 4 Ge at 3.12 to 3.25 Å and 5 Y at 3.38 to 3.48 Å", "Ni": "2 Ni at 2.46 and 2.84 Å, 2 Ge at 2.50 and 2.51 Å and 6 Y at 2.85 to 2.95 Å", "Ge": "4 Ni (2 at 2.50 and 2 at 2.51 Å) and 8 Y at 3.12 to 3.25 Å [icosahedron]"}, "lowest_mixture_of_other_formulas": [{"formula": "Y3NiGe2", "space_group": "Pnma", "share_of_atoms": 0.6, "formation_energy_eV_per_atom": -0.888, "structure_is_from": "the Materials Project"}, {"formula": "YNi3", "space_group": "R-3m", "share_of_atoms": 0.4, "formation_energy_eV_per_atom": -0.349, "structure_is_from": "the Materials Project"}], "energy_above_that_mixture_meV_per_atom": 56}, "notes_on_the_results": {"notes": ["Another structure of this formula, one built by analogy with a form of Y₂Ni₂Sn, in space group Immm, lies 4 meV per atom below the crystal, which counts as a tie, and has nearly the same volume.", "No lower state came from starting with parallel or opposed spins."]}, "run_times": {"relaxation_and_ground_state": ["The learned potential PET-OMat, first guess at the structure, which DFT may not use (10 atoms): 9 s on 4 vCPUs (AMD EPYC).", "r²SCAN single point, 2 runs (10 atoms): 16 s (192 k-points, light settings) and 17 s (63 k-points, spin-polarised) on 4 vCPUs (AMD EPYC).", "r²SCAN single point, 9 runs: from 11 s (10 atoms, 192 k-points, spin-polarised, light settings) to 18 s (20 atoms, 96 k-points, spin-polarised, light settings) on 16 vCPUs (AMD EPYC), summing to 2.3 min.", "r²SCAN relaxation (10 atoms, 240 k-points, 5 steps): 17 s on 16 vCPUs (AMD EPYC).", "r²SCAN single point with band energies (10 atoms, 240 k-points, bands at 356 k-points): 20 s on 16 vCPUs (AMD EPYC).", "Together these used 49 vCPU-minutes."]}}